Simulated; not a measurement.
{"formula": "Ba2ZrS4", "space_group": "I4/mmm", "property": "barrier to an ion's migration", "of": {"ion": "Ba", "charge": 2, "mechanism": "vacancy", "path": "the easiest"}, "method": {"name": "r²SCAN+rVV10 in a supercell, on paths from nudged elastic bands in the learned potential PET-MAD", "program": "The DFT code, with UPET 0.3.1 and ASE 3.30 for the paths", "known_error": "For doubly charged ions in crystals without moments we have compared only four barriers with measurements, which plain r²SCAN missed by 0.1 to 0.3 eV, three of them too low."}, "notes": ["The barrier is the least energy, above the lowest form of one isolated vacancy, at which the hops that were found join into an endless path. The energy to make the vacancy, its binding to other defects, and zero-point motion are left out.", "The supercell has 63 atoms and repeats every 13.1 Å, with the crystal's lattice held. The vacancy is made by removing Ba²⁺, against a uniform background charge, so no polaron goes with it.", "The potential's own figures and the size corrections come from structures that the learned potential PET-MAD relaxed and DFT didn't. The potential was trained on r²SCAN, and has no notion of charge.", "Each energy has its own size correction, for the strain between the defect and its periodic copies, which the potential finds in a cell of 252 atoms. By a sum over point charges, the charge's interaction with its copies makes the barrier too high by about 0.8 eV divided by the static permittivity, which wasn't calculated.", "The search follows a limited number of forms and hops, and can miss a lower path.", "Fixed settings of the search for hops, unless a run says otherwise: BFGS relaxes the defect's forms to 0.015 eV/Å or for 150 steps, whichever comes first. Each hop is first relaxed halfway along, in up to 5 of the roomiest ways past the atoms in between. Only hops that may bear on a barrier, and a few more, get a band, by one of those ways. Another way gets one only if its middle lies below that band's top, so a lower way can be missed. A band starts with 5 to 9 images between its ends, and has springs of 1 eV/Å² and the improved tangent. FIRE moves it to 0.3 eV/Å or for 25 steps, and then, with its top image climbing and looser limits for the others, to 0.04 eV/Å or for 80 steps. A band that passes a resting place is split there. A top image that hasn't settled is then moved on its own, by BFGS. A hop is given up if its ends relax to other places, if over 0.12 eV/Å is left on its top image, or if an atom jumps over 2.2 Å between images. In a larger cell BFGS relaxes each form and saddle to 0.01 eV/Å or for 110 steps, with a saddle kept from moving along its unstable mode, or along its band if none is found. It counts as lost there if its fastest atom's distance to one of its 4 nearest neighbours changes by over 0.3 Å. Any band still running 120 minutes into the search is stopped, and so is any relaxation at 180 minutes.", "Fixed settings of the denser bands in PET-MAD: up to 12 hops that still have no saddle, and may decide the easiest path or the barrier that was asked for, get such bands from two starts, and keep the lower. Those have 7 to 35 images between their ends, whatever number the run has set, and springs of 5 eV/Å². FIRE moves them whole for up to 250 steps, and only then do their top images climb, by BFGS. They are given up 220 minutes into the search, and in this potential the search's other two limits on time are 180 minutes longer than usual.", "Fixed settings of DFT's correction of a hop: it takes up to 10 quasi-Newton steps, which start from the potential's force constants and move no atom over 0.2 Å. They end once the next is predicted to change the energy by under 0.02 eV, or 0.06 after the last that is allowed, and that change is added. A saddle whose first forces reach 0.15 eV/Å (rms) is also tested by a step off it, if any step is left."], "caution": "The crystal's structure or ground state is in some doubt; see the notes after the results.", "structure": {"cell": {"a": 4.959, "c": 15.761}, "sites": [["Ba", "4e", 0, 0, 0.3582], ["Zr", "2a", 0, 0, 0], ["S", "4c", 0, 0.5, 0], ["S", "4e", 0, 0, 0.1636]], "relaxed_in": "r²SCAN+rVV10", "starting_structure": "a calculated one from the Materials Project"}, "values": {"barrier_eV": 0.93, "path_crosses_the_crystal": "in the ab plane", "hops_calculated_in_DFT": [{"between": "two Ba sites", "length_Å": 4.89, "saddle_above_the_lowest_form_eV": 0.93}, {"between": "two Ba sites", "length_Å": 4.96, "direction": "along a", "saddle_above_the_lowest_form_eV": 1.0}], "neighbours_of_the_moving_ion": {"at_the_limiting_saddle": "4 S at 2.97 to 3.27 Å, 2 more S at 3.52 to 3.81 Å and 3 Zr at 4.23 to 4.53 Å", "nearest_other_atom_there": "Ba at 3.90 Å", "nearest_S_there_had_they_not_moved": "2.46 to 3.75 Å", "nearest_S_when_it_is_on_its_lattice_site": "9 at 3.07 to 3.52 Å"}, "size_correction_in_the_barrier_eV": -0.11, "by_the_learned_potential_alone": {"barrier_eV": 0.96, "energies_along_the_limiting_hop_without_size_correction_eV": [0.01, 0.2, 0.58, 0.91, 1.05, 1.04, 1.06, 0.89, 0.51, 0.16, 0.0], "limiting_hop_bows_by_Å": 1.0}}, "ground_state": {"method": "r²SCAN+rVV10", "program": "dft", "energy_above_hull_meV_per_atom": 0, "magnetic_order": "none"}, "notes_on_the_results": {"notes": ["For the vacancy, DFT's energy is that of a structure which the potential relaxed and DFT didn't, since DFT's forces on it were already small.", "On the potential's vacancy and saddle, r²SCAN+rVV10 found forces of 0.07 eV/Å (rms). Relaxing the saddle in r²SCAN+rVV10 moved atoms by up to 0.10 Å. That took 1 step for the saddle.", "Of 5 candidate hops, the potential has a finished band for 4. The search dropped 1 of the 5 beforehand, for lying over about 5 eV halfway or for sliding to another resting place. With no correction for the cell's size, it has the limiting hop's top at 1.06 eV. The lowest hops that this calculation left to the potential are one of 4.47 Å along c, with its top at 3.60 eV; one of 6.68 Å in the ac plane, at 5.97 eV by a path that bows 2.8 Å.", "Joining hops into one network in all three directions takes 3.43 eV, by a calculation that rests partly on structures which only the potential relaxed.", "In the supercell the potential has 1.06 eV for the saddle that limits its own easiest path, and on the same structures, with no atom moved, a second potential, PET-OMat, has 0.96 eV.", "The remaining notes are on the crystal's structure and ground state.", "At its size, the gap in r²SCAN+rVV10 is typically 20 to 40% too narrow, by our tests, and can be under half the real one."]}, "run_times": {"this_property": ["The learned potential PET-MAD, relaxations and nudged elastic bands for a vacancy's hops, then single points of the smaller cell in PET-OMat (62 atoms, at least 4 paths, minima and saddles relaxed again with 251 atoms): 4.2 min on 16 vCPUs (AMD EPYC).", "The learned potential PET-MAD, finite-difference Hessian to precondition DFT's steps, 3 runs (62 atoms): 49 to 65 s each on 4 vCPUs (AMD EPYC), summing to 2.8 min.", "r²SCAN+rVV10 single point (62 atoms, 4 k-points, charged cell): 48 s on 4 vCPUs (AMD EPYC).", "r²SCAN+rVV10 single point, 4 runs (62 atoms, 4 k-points, charged cell): 10 to 20 s each on 16 vCPUs (AMD EPYC), summing to 65 s.", "Together these used 98 vCPU-minutes."]}}